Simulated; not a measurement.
{"material": "amorphous Ge₄₄As₂₄Se₃₂", "nominal_atomic_percent": {"As": 24.0, "Ge": 44.0, "Se": 32.0}, "how_its_cells_were_made": "A learned potential (a NEP) cooled 6 melts of about 100 atoms (starting temperature 1200 K) at 0.7 K/ps, under 0.3 GPa, and another, PET-MAD, annealed them. VASP, in r²SCAN+rVV10 without spin, then relaxed each glass's atoms and volume at 0 K. The melts were cooled under a load, which was chosen to bring six trial glasses near their measured densities. So fast a quench leaves more disorder than a real glass has, and the composition may really crystallise or unmix.", "cell": "Number 2 of 6. One cell's values scatter about the glass's.", "atoms_in_the_cell": {"As": 24, "Ge": 44, "Se": 32}, "structure": {"method": "A learned potential's quench, last relaxed in r²SCAN+rVV10 by our DFT code.", "cubic_cell_side_angstrom": 13.715, "positions_angstrom": {"As": [[3.92, 12.78, 8.81], [3.74, 11.99, 6.45], [6.92, 0.39, 4.53], [0.73, 13.43, 0.39], [13.2, 7.06, 6.79], [7.28, 7.02, 2.86], [4.25, 2.5, 9.18], [7.69, 11.06, 8.84], [2.19, 9.5, 4.5], [7.18, 3.38, 7.18], [6.13, 11.6, 1.33], [3.46, 5.57, 5.52], [7.54, 0.39, 11.18], [0.25, 12.45, 11.9], [4.12, 0.2, 11.95], [5.99, 12.31, 11.91], [12.56, 9.77, 9.97], [8.84, 8.58, 1.83], [13.61, 13.48, 4.28], [6.04, 10.85, 3.66], [6.86, 7.34, 10.79], [10.2, 6.04, 4.66], [7.4, 9.64, 0.06], [8.59, 6.29, 12.33]], "Ge": [[11.84, 2.0, 10.19], [13.5, 7.66, 9.17], [6.0, 1.33, 7.9], [7.33, 2.82, 4.82], [0.06, 9.23, 5.67], [0.33, 9.94, 11.95], [4.6, 8.74, 9.84], [5.39, 8.46, 3.37], [2.41, 2.14, 7.64], [8.44, 10.28, 3.55], [6.62, 10.62, 6.62], [1.31, 4.35, 13.7], [5.95, 0.34, 2.28], [11.41, 6.64, 12.46], [13.59, 7.8, 13.22], [11.66, 12.06, 5.4], [9.57, 12.89, 11.86], [4.86, 0.46, 5.91], [8.91, 4.63, 10.48], [0.14, 11.82, 2.4], [2.55, 12.25, 10.87], [7.89, 6.87, 5.36], [1.94, 5.54, 3.49], [3.16, 13.29, 0.38], [10.64, 8.67, 11.09], [5.49, 11.13, 9.8], [5.05, 4.57, 7.9], [9.44, 10.45, 12.45], [12.53, 2.91, 6.38], [7.79, 13.53, 8.79], [11.46, 12.22, 1.52], [3.98, 8.01, 5.37], [10.12, 13.69, 7.8], [6.49, 5.0, 9.9], [13.45, 2.69, 2.94], [10.44, 5.77, 8.92], [11.38, 5.25, 6.62], [1.86, 7.84, 2.73], [13.34, 1.76, 12.67], [9.48, 3.81, 3.95], [6.93, 3.84, 1.47], [1.34, 12.72, 6.13], [6.53, 5.27, 13.23], [1.66, 5.92, 7.16]], "Se": [[11.19, 2.14, 4.12], [12.77, 3.76, 0.54], [11.22, 13.14, 10.02], [0.78, 0.43, 8.03], [13.46, 4.91, 4.02], [0.16, 10.94, 7.33], [12.5, 5.72, 10.34], [9.62, 8.03, 8.97], [8.71, 9.31, 5.75], [3.92, 7.92, 1.55], [2.18, 7.31, 9.07], [2.78, 4.01, 1.83], [11.97, 9.79, 4.31], [5.73, 4.03, 3.51], [9.93, 2.8, 11.61], [1.81, 6.47, 12.74], [3.1, 2.05, 5.35], [9.77, 12.33, 3.39], [5.36, 8.51, 7.29], [10.55, 2.45, 7.97], [3.63, 0.64, 2.46], [3.84, 11.06, 0.89], [6.76, 1.64, 0.5], [5.39, 7.34, 12.72], [10.5, 0.24, 0.11], [13.49, 8.36, 1.8], [9.26, 4.19, 1.61], [5.51, 3.77, 11.72], [0.93, 3.95, 8.25], [2.76, 9.87, 11.4], [1.81, 2.8, 12.01], [11.32, 10.23, 0.21]]}}, "density": {"method": "The volume that VASP's r²SCAN+rVV10 gave after the learned potential's quench.", "known_error": "It was about 4% under the measured density in 32 chalcogenide glasses and films.", "g_per_cm3": 4.84}, "thermal_conductivity": {"method": "Calculated by the harmonic theory of Allen and Feldman, in r²SCAN+rVV10 without spin, by our plane-wave PAW DFT code. That relaxed the cell's atoms again at its volume, to 0.003 eV/Å, and found its force constants by perturbation theory, at 300 eV and Γ. They were interpolated to 4×4×4 wavevectors. The long-ranged forces of the Born charges are left out in this cell, where the filled and empty levels at that k-point, which may be a defect's, lie within 0.5 eV, and the levels there are smeared by 0.05 eV. A mode's diffusivity sums its couplings to the others by the heat flux, and we gave that sum's delta function a Gaussian's standard deviation of 0.47 meV, which is four spacings of the lower half of the modes. The modes have Bose–Einstein statistics, and the structure is frozen at every temperature. Anharmonicity, the long free paths of sound waves, any electrons' heat and a film's interfaces are left out.", "known_error": "It usually reads low, and it failed its check on changes. For about 35 chalcogenide glasses and films at room temperature, it gave a median of about 0.75 of the measured value, and 0.6 to 1.15 for eight in ten. Most bulk selenides read about 0.7, as did Ge₂Sb₂Te₅, the best-measured film, while one laboratory's films and two Te-rich glasses mostly read high. It followed the changes among bulk Ge–Ga–Se glasses, but among like tellurides it did worse than assuming none. Other temperatures are unchecked, and many such glasses soften or crystallise below 600 K.", "at_300_k_w_per_m_k": 0.215, "along_x_y_and_z_at_300_k_w_per_m_k": [0.217, 0.206, 0.223], "by_temperature_w_per_m_k": {"100 K": 0.19, "150 K": 0.204, "200 K": 0.211, "250 K": 0.214, "300 K": 0.215, "400 K": 0.217, "500 K": 0.218, "600 K": 0.219}}, "run_times": ["r²SCAN+rVV10 relaxation, perturbation theory and Allen–Feldman sums in our DFT code (100 atoms): 814 s on 16 vCPUs (AMD EPYC)."]}